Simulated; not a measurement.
{"formula": "GaP", "space_group": "F-43m", "property": "sound speeds, the Debye temperature, and rough estimates of the thermal conductivity", "method": {"name": "Christoffel's equation for sound, starting from the crystal as relaxed in r²SCAN+rVV10", "program": "dft", "run_in": "r²SCAN+rVV10", "by_quantity": ["Debye temperature, longitudinal speed of sound, transverse speed of sound: r²SCAN+rVV10, from the elastic constants"], "in_general": "The elastic constants, from strained cells in the ground state's own method, give the speeds and the Debye temperature. Cahill's model gives the conductivity of a glass, and Slack's formula a rough one for the crystal, with no scattering calculated and the anharmonicity guessed from Poisson's ratio. In our test on 51 measured crystals, with r²SCAN's elastic constants, Slack's was typically off by a factor of 2.6, either way. The ground state's own program gives the stresses. Our own scripts fit the elastic constants to them, and apply the published formulas."}, "values": {"longitudinal_sound_speed_of_a_polycrystal_in_km/s": 6.34, "shear_sound_speed_of_a_polycrystal_in_km/s": 3.73, "Debye_mean_of_the_sound_speeds_in_km/s": 4.1, "highest_sound_speed_in_any_direction_in_km/s": 6.72, "lowest_sound_speed_in_any_direction_in_km/s": 3.12, "acoustic_impedance_of_a_polycrystal_in_MRayl": 26.4, "Debye_temperature_from_the_elastic_constants_in_K": 449, "least_lattice_thermal_conductivity_at_300_K_by_Cahill's_model_in_W/(m_K)": 0.91, "lattice_thermal_conductivity_at_300_K_by_Slack's_formula_in_W/(m_K)": 41.0}, "structure": {"cell": {"a": 5.437}, "sites": [["Ga", "4a", 0, 0, 0], ["P", "4c", 0.25, 0.25, 0.25]], "relaxed_in": "r²SCAN+rVV10", "starting_structure": "a measured one from the Crystallography Open Database"}, "notes_on_the_results": {"notes": ["Sound, from the elastic constants by the DFT code's r²SCAN+rVV10: in a polycrystal 6.34 km/s lengthwise and 3.73 in shear, from a bulk modulus of 90.0 GPa, a shear modulus of 57.8 GPa and a density of 4.16 g/cm³. Its acoustic impedance is 26.4 MRayl.", "The three waves' speeds in km/s are 5.88, 4.20 and 4.20 along a. Over all directions they range from 3.12 to 6.72.", "Debye temperature: 449 K, from a mean speed of 4.10 km/s, which is over the single crystal's directions and weights the slowest waves most.", "Cahill's model gives 0.91 W/(m K) at 300 K for the conductivity that its lattice would have as a glass, which is roughly the least that it could have.", "Slack's formula gives 41 W/(m K) at 300 K, for 2 atoms in the primitive cell and a Grüneisen parameter of 1.43, which is only guessed from Poisson's ratio, 0.24. No scattering of phonons was calculated."]}, "run_times": {"this_calculation": ["r²SCAN+rVV10 relaxation in a fixed cell for the elastic constants, 2 runs (2 atoms, 432 k-points, 3 steps): 10 s each on 4 vCPUs (Intel Xeon)."]}}